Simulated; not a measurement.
{"formula": "GaTa(PO4)2(SO4)", "space_group": "Cc", "property": "spin–orbit splittings at the band edges", "method": {"name": "r²SCAN with spin–orbit coupling", "program": "dft", "known_error": "In our tests on 11 semiconductors with no atom heavier than tellurium, r²SCAN's split-off energies were typically 5% under the measured ones (in Carrier and Wei, arXiv:cond-mat/0403409), while its gaps are usually too narrow, and its spin splittings have had only one test against measurement (Sakano et al., arXiv:1205.3005)."}, "notes": ["The bands, and so the gap, were made self-consistent with spin–orbit coupling, with no atom moved.", "Coordinates of k are in the reciprocal axes of the conventional cell.", "The remaining notes are on the crystal's structure and ground state.", "In a wide-gap oxide of Ti, V, Nb, Ta, Mo or W, the gap in r²SCAN is typically 0 to 15% below the measured edge of absorption, by our tests."], "values": {"r²SCAN_gap_without_the_coupling_eV": 4.01, "r²SCAN_gap_with_the_coupling_eV": 3.95, "valence_top_at": "Γ", "conduction_bottom_at": "near k = (0.02, 0.06, 0)", "valence_spin_splitting_meV": 0, "valence_spin_splitting_coefficient_α_eV_Å": "under 0.05", "conduction_spin_splitting_meV": 11, "conduction_spin_splitting_coefficient_α_eV_Å": 0.12}, "structure": {"cell": {"a": 14.775, "b": 8.542, "c": 8.824, "beta": 124.33}, "sites": [["Ga", "4a", -0.0072, 0.2483, -0.0009], ["Ta", "4a", 0.215, 0.2583, 0.6424], ["P", "4a", 0.0943, 0.4707, 0.8118], ["P", "4a", 0.4628, 0.408, 0.8044], ["S", "4a", 0.2521, 0.1069, 0.3246], ["O", "4a", 0.0398, 0.3662, 0.8717], ["O", "4a", 0.0169, 0.4281, 0.1505], ["O", "4a", 0.0699, 0.1697, 0.4669], ["O", "4a", 0.1487, 0.1712, 0.1773], ["O", "4a", 0.1832, 0.4263, 0.4755], ["O", "4a", 0.1653, 0.369, 0.7677], ["O", "4a", 0.2683, 0.1278, 0.5055], ["O", "4a", 0.2526, 0.0671, 0.8027], ["O", "4a", 0.3408, 0.1749, 0.3207], ["O", "4a", 0.3662, 0.3262, 0.8005], ["O", "4a", 0.4633, 0.4199, 0.3367], ["O", "4a", 0.448, 0.3764, 0.6239]], "relaxed_in": "r²SCAN", "starting_structure": "a calculated one from the Materials Project"}, "ground_state": {"method": "r²SCAN", "program": "dft", "energy_above_hull_meV_per_atom": 10, "magnetic_order": "none"}, "notes_on_the_results": {"notes": ["Without the coupling, neither edge is a threefold level that lies clear of the other bands, so no split-off energy is given.", "Spins at the valence edge: the band's two branches lie within 1 meV of each other. Near Γ they have no splitting that is linear in k, or one with a coefficient under 0.05 eV Å. The fit gives about 0.013, which is too small to be resolved here.", "Spins at the conduction edge: the band's two branches lie 11 meV apart. The edge lies 0.047 Å⁻¹ from Γ, where time reversal makes them meet, and 2.6 meV lower than the band there. Near Γ they part by 2αk, with a linear coefficient α of 0.12 eV Å along [0 1 0], under 0.05 roughly along [3 0 1], and next to nothing at right angles to both. The spins keep mostly to one axis, roughly along [1 0 3]. Their component along it makes up 90% of their squared length, with each direction of k weighted by its splitting squared. Rashba's pattern makes up 52% of the spins' squared length, with the same weights."]}, "run_times": {"this_property": ["r²SCAN+SOC single point with band energies (34 atoms, 24 k-points, with a search for the band edges over many further k-points): 1.9 min on 16 vCPUs (AMD EPYC)."]}}